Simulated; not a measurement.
{"formula": "Ca3Ac2UAs6", "space_group": "C2/m", "property": "orbital make-up of the electronic states", "method": {"name": "r²SCAN+rVV10, with Löwdin's projections of the states", "program": "our DFT code", "known_error": "In our tests on 61 crystals, our DFT code and VASP agreed within 0.05 eV on a centre and 1 point on a share nine times in ten, but another choice of orbitals often changes a share by 10 to 60% of itself, and typically moves a centre by 0.1 eV, or by 0.3 for an early metal's d and 0.7 for a metal's p."}, "notes": ["Our DFT code projects the states on free atoms' orbitals, made orthogonal by Löwdin's method, and our own script averages over energy, so counts and shares are approximate.", "A shell's centre is the mean energy of the middle 80% of its filled states, over all its element's atoms, and its marks are the means around their 10% and 90% points. Its count includes its share of the bonds, so a formally empty shell has one too.", "Energies are from the valence-band top, and states are counted down to −12 eV, or −17 for Ac 6d, U 6d, As 4s and As 4p. A shell may have gaps between its marks, so its centre is a mean and needn't be a level. Weight in a distant band can pull a mark far out, and the centre too.", "In reality the 5f states of U are much changed by spin–orbit coupling and by correlation, which are left out, so their figures are only a rough guide.", "The shares of the highest filled and the lowest empty state are means over any states that are degenerate with them. Those within 0.3 eV can differ, since a flatter band nearby can outweigh that state.", "The rest of the states lies in shells that aren't named, such as most elements' outer s, or in no orbital, as between the atoms. Most metals' empty p shells aren't projected on, so their neighbours' counts and shares take in part of that weight.", "The empty d shell of Ca is projected on for the shares, and not for the counts.", "The d shells of Ca, Ac and U are wide enough to take in part of the neighbours' states, so their weight in the filled states can be too high.", "The f shell of Ac is empty in the free atom, so its count is mixed in from other states, and its weight in the filled states depends much on the projection.", "The remaining notes are on the crystal's structure and ground state.", "With spin–orbit coupling a gap in r²SCAN+rVV10 is usually too narrow, so it needn't be nearer the real one than the gap without."], "caution": "The crystal's structure or ground state is in some doubt; see the notes after the results.", "structure": {"cell": {"a": 7.546, "b": 13.041, "c": 7.318, "beta": 110.37}, "sites": [["Ca", "2a", 0, 0, 0], ["Ca", "4g", 0, 0.3298, 0], ["Ac", "4h", 0, 0.1664, 0.5], ["U", "2d", 0, 0.5, 0.5], ["As", "4i", 0.2819, 0, 0.7373], ["As", "8j", 0.2326, 0.3488, 0.7445]], "relaxed_in": "r²SCAN+rVV10", "starting_structure": "a calculated one from the Alexandria database"}, "values": {"filled_shells": {"Ac 6d": {"electrons_per_atom": 2.0, "centre_eV": null, "lower_mark_eV": null, "upper_mark_eV": -0.7}, "Ac 5f": {"electrons_per_atom": 0.4, "centre_eV": -2.43, "lower_mark_eV": -9.2, "upper_mark_eV": -0.4}, "U 6d": {"electrons_per_atom": 2.9, "centre_eV": null, "lower_mark_eV": null, "upper_mark_eV": -1.1}, "U 5f": {"electrons_per_atom": 2.7, "centre_eV": -0.69, "lower_mark_eV": -1.6, "upper_mark_eV": -0.3}, "As 4s": {"electrons_per_atom": 1.6, "centre_eV": -9.38, "lower_mark_eV": -10.0, "upper_mark_eV": -8.6}, "As 4p": {"electrons_per_atom": 4.0, "centre_eV": -1.38, "lower_mark_eV": -2.7, "upper_mark_eV": -0.4}}, "shares_within_0.3_eV_of_the_valence_band_top_percent": {"As 4p": 65, "U 5f": 12, "Ca 3d": 11, "Ac 5f": 4, "Ac 6d": 3, "U 6d": 1, "the rest": 3}, "shares_within_0.3_eV_of_the_conduction_band_bottom_percent": {"U 5f": 92, "Ac 6d": 4, "Ca 3d": 2, "As 4p": 1, "the rest": 1}, "shares_of_the_highest_filled_state_percent": {"As 4p": 74, "Ca 3d": 16, "Ac 5f": 7, "the rest": 2}, "shares_of_the_lowest_empty_state_percent": {"U 5f": 91, "Ac 6d": 5, "Ca 3d": 3}}, "ground_state": {"method": "r²SCAN+rVV10", "program": "our DFT code", "energy_above_hull_meV_per_atom": 84, "magnetic_order": "none"}, "notes_on_the_results": {"notes": ["Part of Ac 6d lies far down, among the s bands, which pull its lower mark down to −9.5 eV, and can pull its centre too, which comes out at −2.65 eV, so neither is given as a value.", "Part of U 6d lies far down, among the s bands, which pull its lower mark down to −9.5 eV, and can pull its centre too, which comes out at −2.99 eV, so neither is given as a value.", "The remaining notes are on the crystal's structure and ground state.", "At its size, the gap in r²SCAN+rVV10 is typically 20 to 40% too narrow, by our tests, and can be under half the real one."]}, "run_times": {"this_property": ["Our DFT code, r²SCAN+rVV10 single point with density of states, 2 runs (12 atoms, 5×5×5 k-mesh, 648-point k-mesh for the density of states): 93 s to 1.9 min each on 16 vCPUs (Intel Xeon).", "Of these, the runs added for the analysis of the shells (methods run: r²SCAN+rVV10) used 25 vCPU-minutes.", "Of these, the runs added for the analysis of the band edges (methods run: r²SCAN+rVV10) used 30 vCPU-minutes.", "A calculation may also rest on runs that weren't added for it."]}}